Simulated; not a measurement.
{"formula": "Rb3NdY2S6", "space_group": "C2/m", "property": "effective masses", "method": {"name": "r²SCAN+rVV10 without spin–orbit coupling or phonons, as the bare bands' conductivity masses, averaged over each edge's carriers at 300 K", "program": "Our DFT code and BoltzTraP2 26.3.1", "known_error": "We have no test with 4f electrons in the core, and in our tests against HSE06 with spin–orbit coupling, r²SCAN's mean masses were 8% off for the electrons of 12 semiconductors and 13% off for the holes of nine, which were mostly too light."}, "notes": ["A carrier's mass is the harmonic mean over directions.", "The distance to the next band is the least at one k-point, among the states within 0.1 eV of the edge.", "Real 4f levels, which are left out, can lie within the gap, and then take the place of a band edge.", "Coordinates of k are in the reciprocal axes of the conventional cell.", "The remaining notes are on the crystal's structure and ground state.", "Nd is calculated as trivalent, with its 4f electrons held in the core, so their moment and levels are left out. Its PAW file is pslibrary's, regenerated with an added f projector that was set by agreement with VASP.", "The gap in r²SCAN+rVV10 is usually too narrow, but the 4f levels that are left out, above all Pr's and Tb's, can really lie inside a wide gap, and make the real one narrower still."], "structure": {"cell": {"a": 7.094, "b": 12.287, "c": 7.976, "beta": 107.26}, "sites": [["Rb", "2a", 0, 0, 0], ["Rb", "4g", 0, 0.3349, 0], ["Nd", "2d", 0, 0.5, 0.5], ["Y", "4h", 0, 0.1668, 0.5], ["S", "4i", 0.2236, 0, 0.6957], ["S", "8j", 0.2363, 0.3292, 0.6961]], "relaxed_in": "r²SCAN+rVV10", "starting_structure": "a calculated one from the Alexandria database"}, "values": {"electron_mass_mₑ": 0.56, "electron_masses_by_direction_mₑ": {"along b": 0.51, "along a": 0.52, "normal to the ab plane": 0.7}, "electron_density_of_states_mass_mₑ": 1.4, "effective_density_of_conduction_states_at_300_K_per_cm3": 4e+19, "conduction_bottom_at": "zone-boundary point k = (0, 1, 0)", "distance_to_the_next_conduction_band_eV": 0.38, "hole_mass_mₑ": 0.92, "hole_masses_by_direction_mₑ": {"along b": 0.66, "along a": 0.66, "normal to the ab plane": 4.2}, "hole_density_of_states_mass_mₑ": 1.8, "effective_density_of_valence_states_at_300_K_per_cm3": 6.1e+19, "valence_top_at": "Γ", "distance_to_the_next_valence_band_eV": 0.0}, "ground_state": {"method": "r²SCAN+rVV10", "program": "our DFT code", "energy_above_hull_meV_per_atom": 3, "magnetic_order_without_4f_moments": "none"}, "notes_on_the_results": {"notes": ["Two bands meet at the valence top, to within 5 meV."]}, "run_times": {"this_property": ["Our DFT code, r²SCAN+rVV10 single point with band energies, 6 runs (12 atoms, 30 k-points): from 10 s (bands at 53 k-points) to 33 s (bands at 320 k-points) on 16 vCPUs (Intel Xeon), summing to 2.3 min.", "BoltzTraP2, band interpolation and Boltzmann transport (12 atoms, 6 bands, 787 irreducible k-points): 25 s on 4 vCPUs (AMD EPYC).", "Together these used 38 vCPU-minutes."]}}